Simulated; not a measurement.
{"property": "formation energy and charge levels of a defect in a 2D semiconductor or insulator", "host": "monolayer GeS (puckered)", "formula": "GeS", "defect": "S on a site of Ge", "symbol": "S_Ge", "series": ["Atoms on a site of Ge, in monolayer GeS, with what is put in changing", "Monolayers with S on the site of a cation, with the host changing"], "method": "Plane-wave PAW DFT in our DFT code, on a free-standing monolayer that repeats only in its plane, with no symmetry and no vibrations. r²SCAN+rVV10 made 84 rough relaxations in a cell of 48 sites at one k-point, from different sites, remade bonds, random moves and net spins, and from the lowest neutral shapes among 120 relaxations in the learned potential PET-MAD and in another. r²SCAN+rVV10 relaxed the lowest few at each charge in the main cell of 100 sites at Γ, and HSE06, which has no dispersion here, relaxed the lowest few of those, and each charge's shape at the next. r²SCAN+rVV10 also tried HSE06's lowest. rev-vdW-DF2 relaxed only r²SCAN+rVV10's lowest, or failing that HSE06's. Each of these three functionals has its own lattice, which is held. Forces were brought under 0.025 eV/Å. The charges from −2 to +2 were tried. The screened hybrid is a single point on HSE06's structure. It is r²SCAN with a share of exact exchange that follows the sheet's calculated screening, from 12% at short range to 100% at long range. Spin–orbit coupling is only in the values that name it, which are single points with any moment along the normal. Each listed charge's lowest state in the main cell was tested by our DFT code's search for lower electronic states. A charged cell is corrected to a lone defect by our own form of the dielectric-slab correction (after Komsa and others, Phys. Rev. X 4, 031044), with r²SCAN+rVV10's static polarisabilities and the far atoms' potentials.", "lab_check_and_known_error": "This kind missed its lab check for levels, sites and ionisation energies, and passed it for the type of doping. The levels were measured by tunnelling in Mo and W dichalcogenides on substrates, while these sheets are free, and are themselves uncertain by 0.1 to 0.35 eV. With spin–orbit shifts added, HSE06's one-electron levels missed 21 measured depths by 0.30 eV on average (14% of the gap, against a mark of 10%), mostly by being shallower, and ordered 87% of clearly different pairs rightly. Its charge transition levels missed 12 by 0.29 eV (15%), the screened hybrid's by 0.27 (14%), and both ordered only 55% rightly. HSE06 had the measured type of doping in 24 of 26 cases, and the site, shape or spin in 10 of 14, some of them measured on thicker crystals, and two hosts' ionisation energies missed by 3% on average. Before doubtful measurements were set aside those were 25 of 29, 10 of 15 and, for three hosts, 6%. No formation energy was checked against a measurement. In r²SCAN+rVV10, and mostly in Mo and W dichalcogenides, a cell about twice as large moved formation energies and levels by 0.02 eV on average (under 1% of the mean energy or gap), though a shallow carrier's can move by 0.2. In that functional VASP repeated 49 formation energies to 0.02 eV on average (0.7% of their mean size), and 99 levels to under 0.01 eV (0.3% of the gap). In 59 cases from across this kind, a search with three times the starts found an HSE06 state that was over 0.1 eV lower (4% of a typical gap) at 10 of 195 charges, by up to 0.85 eV, though at none in a Mo or W dichalcogenide.", "definitions": "A defect counts as named while its guests stay near their sites and no other atom leaves its own by most of a bond. Other defects of the same atoms, such as swaps, weren't searched in full. Charge transition levels are thermodynamic, between the lowest shapes and spins found at each charge, and include the weakly screened energy of charging a sheet in vacuum. Of the band gaps, only the screened hybrid's and G₀W₀'s have that energy too, so a level just beyond another method's edge (a negative depth) can be inside a free sheet's gap. The screened hybrid's depths can be a few tenths of an eV too large, as its gap is mostly wider than G₀W₀'s and lacks spin–orbit coupling. A substrate or a dielectric would narrow the gap, and make donors and acceptors shallower. A carrier spreads over the cell if its mean weight on the outer half of the atoms is over 60% of that on all. A charge that is only such a carrier isn't counted, and a method that doesn't hold a charge has no value for its levels. A defect that is positive at mid-gap acts as a donor, and one that is negative as an acceptor, while a neutral one may still be a deep trap. There two charges are given where a level lies within 0.1 eV, and a neutral defect's spread carrier counts as given up. The screening length is 2π times the in-plane polarisability. One-electron levels are Kohn–Sham eigenvalues above that method's valence band, aligned by the far atoms with no charge correction. They're among the ten bands on either side of the last filled one, less those that spread over the cell. Without spin or spin–orbit coupling each holds two electrons. HSE06's solid reservoirs have r²SCAN+rVV10's cells, which are scaled to its own minimum unless they hold layers, chains or molecules. In a limit that is rich in one of the host's elements, the monolayer sets the other's, and no further compound is considered. A method in which the monolayer is unstable against its elements has no such limits. Heights count from the bent sheet, and nearest atoms are in Å from the defect's middle, with z along the normal. Moments are Hirshfeld's. A small v is a vacancy.", "notes": ["In HSE06 and r²SCAN+rVV10 neutral S_Ge is metastable, since the same atoms are lower as another defect, which is described at the end. No barrier between them was calculated, and no other neutral value is of that form.", "S_Ge(+2) bends or strains the whole cell, so its energy depends on the cell's size.", "S_Ge(+2) fits the model of its charge poorly, so its correction is less sure.", "S_Ge(+1) is counted, in r²SCAN+rVV10 and the runs that start from it, with another shape. There: One S lies 0.52 Å inwards and 0.19 Å sideways from a site of Ge, with 2 S at 2.08 Å. From it, that site's other neighbours are 1 S at 3.25 Å. Of the host's atoms, these have drawn together: Ge–S from 3.49 to 2.57 Å. The sheet bends by 0.2 Å across the cell.", "S_Ge(+1) bends or strains the whole cell, so its energy depends on the cell's size.", "S_Ge(-2) fits the model of its charge poorly, so its correction is less sure.", "In HSE06 the charge +2 is stable over less than 0.15 eV, which is within the method's error.", "In HSE06 and the screened hybrid the charge +1 is stable over less than 0.15 eV, which is within the method's error."], "host_values": {"lattice_constants_Å": {"HSE06": [3.543, 4.653], "r²SCAN+rVV10": [3.533, 4.606], "rev-vdW-DF2": [3.67, 4.376]}, "bonds_in_HSE06_Å": {"Ge–S": [2.4, 2.41]}, "band_gap_eV": {"HSE06": 2.46, "screened hybrid": 3.46, "r²SCAN+rVV10": 1.98, "rev-vdW-DF2": 1.65, "r²SCAN+rVV10 with spin–orbit coupling": 1.96, "G₀W₀ from r²SCAN, on HSE06's structure": 3.44}, "valence_band_from_the_vacuum_eV": {"HSE06": -5.59, "screened hybrid": -6.14, "r²SCAN+rVV10": -5.34, "rev-vdW-DF2": -5.16, "r²SCAN+rVV10 with spin–orbit coupling": -5.34}, "static_screening_length_in_r²SCAN+rVV10_Å": 34.8, "carriers_trapped_by_the_perfect_sheet": {"about": "In the same cells and methods, the sheet with no defect was searched for a pair of holes or of electrons that traps itself, from joined atoms and broken bonds, and in HSE06 for a single carrier, from a few distortions. A positive depth means that they are lower trapped than in the band, and a negative one that the state is metastable. No barrier to trapping was calculated, and none of this was checked against a measurement.", "states": [{"carriers": "an electron", "structure_in_HSE06": "No bond is made or broken. The sheet bends by 0.1 Å across the cell. The largest moment is 0.28 μB, on Ge.", "transition": "(0/-1)", "below_the_conduction_band_eV": {"HSE06": -0.33, "screened hybrid": 0.19}}, {"carriers": "two electrons", "structure_in_HSE06": "One S lies 0.87 Å outwards and 0.64 Å sideways from a site of S, with 2 Ge at 2.31 Å. From it, that site's other neighbours are 1 Ge at 3.06 Å. Of the host's atoms, these have drawn apart: Ge–S from 2.41 to 3.12 Å and Ge–S from 2.41 to 3.13 Å. The sheet bends by 0.4 Å across the cell.", "transition": "(0/-2)", "below_the_conduction_band_eV": {"HSE06": -0.29, "screened hybrid": 0.2, "r²SCAN+rVV10": -0.5}}, {"carriers": "a hole", "structure_in_HSE06": "No bond is made or broken. The sheet bends by 0.2 Å across the cell. The largest moment is 0.40 μB, on Ge.", "transition": "(+1/0)", "above_the_valence_band_eV": {"HSE06": -0.45, "screened hybrid": 0.01}}, {"carriers": "two holes", "structure_in_HSE06": "One S lies 0.40 Å outwards and 1.13 Å sideways from a site of S, with 3 Ge at 2.27, 2.50 and 2.58 Å. From it, that site's other neighbours are 1 Ge at 4.03 Å. The sheet bends by 0.5 Å across the cell.", "transition": "(+2/0)", "above_the_valence_band_eV": {"HSE06": -0.61, "screened hybrid": -0.24, "r²SCAN+rVV10": -0.97}}]}, "formation_energy_eV_per_formula_unit": {"HSE06": -0.44, "r²SCAN+rVV10": -0.32, "rev-vdW-DF2": -0.46}}, "formation_energy_when_neutral_eV": {"caution": "Some of these results are doubtful; see the notes after them.", "from α-S and diamond-structure Ge": {"HSE06": 1.51, "r²SCAN+rVV10": 1.57, "rev-vdW-DF2": 1.55}, "Ge-rich": {"HSE06": 1.95, "r²SCAN+rVV10": 1.9, "rev-vdW-DF2": 2.01}, "S-rich": {"HSE06": 1.07, "r²SCAN+rVV10": 1.25, "rev-vdW-DF2": 1.08}, "notes_on_the_results": {"caution": ["At the charge 0 the same atoms were 0.7 eV lower as another defect, in HSE06, which isn't counted."]}}, "charge_with_the_Fermi_level_at_mid_gap": {"HSE06": "0", "screened hybrid": "0", "r²SCAN+rVV10": "0", "rev-vdW-DF2": "0"}, "charges_stable_within_the_gap": {"HSE06": [2, 1, 0, -2], "screened hybrid": [2, 1, 0, -2]}, "charge_transition_levels": [{"transition": "(+2/+1)", "caution": "Some of these results are doubtful; see the notes after them.", "from_the_vacuum_eV": {"HSE06": -5.49, "screened hybrid": -5.69, "r²SCAN+rVV10": -5.7, "rev-vdW-DF2": -5.54, "r²SCAN+rVV10 with spin–orbit coupling": -5.71}, "above_the_valence_band_eV": {"HSE06": 0.1, "screened hybrid": 0.45, "r²SCAN+rVV10": -0.37, "rev-vdW-DF2": -0.39, "r²SCAN+rVV10 with spin–orbit coupling": -0.37}, "below_the_conduction_band_eV": {"HSE06": 2.36, "screened hybrid": 3.01, "r²SCAN+rVV10": 2.35, "rev-vdW-DF2": 2.04, "r²SCAN+rVV10 with spin–orbit coupling": 2.33}, "notes_on_the_results": {"caution": ["At the charge +1, r²SCAN+rVV10 has another shape or spin than HSE06, and rev-vdW-DF2 starts from that."]}}, {"transition": "(+1/0)", "caution": "Some of these results are doubtful; see the notes after them.", "from_the_vacuum_eV": {"HSE06": -5.46, "screened hybrid": -5.6, "r²SCAN+rVV10": -5.46, "rev-vdW-DF2": -5.38, "r²SCAN+rVV10 with spin–orbit coupling": -5.46}, "above_the_valence_band_eV": {"HSE06": 0.13, "screened hybrid": 0.54, "r²SCAN+rVV10": -0.12, "rev-vdW-DF2": -0.23, "r²SCAN+rVV10 with spin–orbit coupling": -0.12}, "below_the_conduction_band_eV": {"HSE06": 2.33, "screened hybrid": 2.92, "r²SCAN+rVV10": 2.1, "rev-vdW-DF2": 1.88, "r²SCAN+rVV10 with spin–orbit coupling": 2.08}, "notes_on_the_results": {"caution": ["At the charge +1, r²SCAN+rVV10 has another shape or spin than HSE06, and rev-vdW-DF2 starts from that. At the charge 0 the same atoms were 0.7 eV lower as another defect, in HSE06, which isn't counted."]}}, {"transition": "(0/-1)", "caution": "Some of these results are doubtful; see the notes after them.", "from_the_vacuum_eV": {"HSE06": -3.78, "screened hybrid": -3.91, "r²SCAN+rVV10": -4.01, "rev-vdW-DF2": -4.16, "r²SCAN+rVV10 with spin–orbit coupling": -4.01}, "above_the_valence_band_eV": {"HSE06": 1.81, "screened hybrid": 2.24, "r²SCAN+rVV10": 1.32, "rev-vdW-DF2": 1.0, "r²SCAN+rVV10 with spin–orbit coupling": 1.32}, "below_the_conduction_band_eV": {"HSE06": 0.65, "screened hybrid": 1.22, "r²SCAN+rVV10": 0.66, "rev-vdW-DF2": 0.66, "r²SCAN+rVV10 with spin–orbit coupling": 0.63}, "notes_on_the_results": {"caution": ["At the charge 0 the same atoms were 0.7 eV lower as another defect, in HSE06, which isn't counted. In HSE06 the charge -1 is never the lowest (negative U)."]}}, {"transition": "(-1/-2)", "from_the_vacuum_eV": {"HSE06": -4.06, "screened hybrid": -4.06, "r²SCAN+rVV10": -3.9, "rev-vdW-DF2": -3.93, "r²SCAN+rVV10 with spin–orbit coupling": -3.9}, "above_the_valence_band_eV": {"HSE06": 1.53, "screened hybrid": 2.08, "r²SCAN+rVV10": 1.44, "rev-vdW-DF2": 1.22, "r²SCAN+rVV10 with spin–orbit coupling": 1.44}, "below_the_conduction_band_eV": {"HSE06": 0.92, "screened hybrid": 1.38, "r²SCAN+rVV10": 0.54, "rev-vdW-DF2": 0.43, "r²SCAN+rVV10 with spin–orbit coupling": 0.52}, "notes_on_the_results": {"caution": ["In HSE06 the charge -1 is never the lowest (negative U)."]}}, {"transition": "(0/-2)", "caution": "Some of these results are doubtful; see the notes after them.", "from_the_vacuum_eV": {"HSE06": -3.92, "screened hybrid": -3.98, "r²SCAN+rVV10": -3.96, "rev-vdW-DF2": -4.04, "r²SCAN+rVV10 with spin–orbit coupling": -3.96}, "above_the_valence_band_eV": {"HSE06": 1.67, "screened hybrid": 2.16, "r²SCAN+rVV10": 1.38, "rev-vdW-DF2": 1.11, "r²SCAN+rVV10 with spin–orbit coupling": 1.38}, "below_the_conduction_band_eV": {"HSE06": 0.79, "screened hybrid": 1.3, "r²SCAN+rVV10": 0.6, "rev-vdW-DF2": 0.54, "r²SCAN+rVV10 with spin–orbit coupling": 0.58}, "notes_on_the_results": {"caution": ["At the charge 0 the same atoms were 0.7 eV lower as another defect, in HSE06, which isn't counted."]}}], "agreement_of_the_methods": "HSE06, r²SCAN+rVV10 and rev-vdW-DF2 agree on the sign of the formation energy from the elements, and span 0.06 eV, or 4% of the largest. HSE06, screened hybrid, r²SCAN+rVV10 and rev-vdW-DF2 agree on its charge at mid-gap. From the vacuum, the 4 functionals' (+2/+1) levels span 0.21 eV, or 9% of HSE06's gap. From the vacuum, the 4 functionals' (+1/0) levels span 0.22 eV, or 9% of HSE06's gap. From the vacuum, the 4 functionals' (0/-1) levels span 0.38 eV, or 15% of HSE06's gap. From the vacuum, the 4 functionals' (-1/-2) levels span 0.16 eV, or 7% of HSE06's gap. From the vacuum, the 4 functionals' (0/-2) levels span 0.12 eV, or 5% of HSE06's gap.", "states": [{"charge": 2, "method": "HSE06", "net_spin_μB": 0, "structure": "One S lies 0.44 Å outwards and 1.25 Å sideways from a site of S, with 3 Ge at 2.27, 2.47 and 2.62 Å. One S lies 0.44 Å outwards and 1.26 Å sideways from a site of S, with 3 Ge at 2.27, 2.47 and 2.62 Å. One S lies 0.97 Å inwards and 0.53 Å sideways from a site of Ge, with 1 S at 2.07 Å and 2 Ge at 2.62 Å. The sheet bends by 0.6 Å across the cell.", "Bader_charges_e": ["S -0.81", "S -0.82", "S -0.44"], "one_electron_levels_in_the_gap_eV": {"HSE06": ["1.93: empty, 53% on Ge, 47% on S", "2.28: empty, 63% on Ge, 37% on S", "2.33: empty, 58% on Ge, 42% on S", "2.42: empty, 54% on Ge, 46% on S"], "r²SCAN+rVV10 with spin–orbit coupling": ["1.35 (×2): empty", "1.73 (×2): empty", "1.81 (×2): empty", "1.85 (×2): empty"]}, "charge_correction_eV": 2.54, "nearest_atoms": ["S -2.44 -1.15 0.94", "S 2.44 -1.15 0.95", "S 0.00 0.98 0.01", "S 0.00 2.35 -1.54", "Ge 3.62 1.18 1.02", "Ge -3.62 1.18 1.02", "Ge -3.42 -3.00 0.07", "Ge 3.42 -3.00 0.07", "Ge 1.66 -0.55 -1.32", "Ge -1.66 -0.55 -1.33", "Ge 0.00 -2.88 0.85", "S 5.46 -0.13 0.36", "S -5.46 -0.13 0.35", "S -1.76 4.41 0.86", "S 1.76 4.41 0.86", "S 1.81 -4.53 0.48", "S -1.81 -4.53 0.48", "S 3.63 -2.45 -2.04", "S -3.63 -2.45 -2.04", "S 3.46 2.13 -1.18", "S -3.46 2.14 -1.18", "S 0.00 -2.29 -1.46"], "next_states_found": [{"higher_by_eV": {"HSE06": 0.18}, "net_spin_μB": 0, "structure": "One S lies 0.44 Å outwards and 1.26 Å sideways from a site of S, with 3 Ge at 2.26, 2.48 and 2.59 Å. One S lies 0.55 Å inwards and 0.24 Å sideways from a site of Ge, with 2 S at 2.06 and 2.08 Å. Those two sites are 2.41 Å apart. The sheet bends by 0.4 Å across the cell."}]}, {"charge": 1, "method": "HSE06", "net_spin_μB": 1, "structure": "One S lies 0.39 Å outwards and 1.27 Å sideways from a site of S, with 3 Ge at 2.27, 2.47 and 2.59 Å. One S lies 0.97 Å inwards and 0.50 Å sideways from a site of Ge, with 1 S at 2.06 Å and 1 Ge at 2.45 Å. From it, that site's other neighbours are 1 S at 3.27 Å. Those two sites are 2.41 Å apart. Of the host's atoms, these have drawn together: Ge–S from 3.54 to 2.56 Å. Of the host's atoms, these have drawn apart: Ge–S from 2.41 to 3.06 Å. The sheet bends by 0.6 Å across the cell.", "largest_moments_μB": ["Ge 0.29", "S 0.25", "S 0.18", "S 0.05"], "Bader_charges_e": ["S -0.82", "S -0.42"], "one_electron_levels_in_the_gap_eV": {"HSE06": ["0.11: up, filled, 64% on S, 36% on Ge", "2.22: up, empty, 53% on Ge, 47% on S", "1.23: down, empty, 61% on S, 39% on Ge", "2.25: down, empty, 53% on Ge, 47% on S"], "r²SCAN+rVV10 with spin–orbit coupling": ["0.65: empty", "1.70 (×2): empty"]}, "charge_correction_eV": 0.63, "nearest_atoms": ["S 1.33 -1.50 0.92", "S -0.86 0.75 0.10", "S -1.03 2.07 -1.48", "Ge 2.48 0.82 0.97", "Ge 2.29 -3.36 0.02", "Ge 0.42 -0.83 -1.27", "Ge -1.16 -3.25 0.95", "Ge -2.97 -1.05 -1.29", "S 4.34 -0.51 0.34", "S -3.30 -1.20 1.06", "S -2.83 4.10 0.96", "S 0.68 -4.87 0.50", "S 0.69 4.10 0.87", "S 2.56 -2.86 -2.08", "Ge -4.68 0.82 1.25", "S -1.19 -2.66 -1.35", "S 2.40 1.84 -1.22", "Ge 0.82 3.64 -1.46"], "next_states_found": [{"higher_by_eV": {"HSE06": 0.03}, "net_spin_μB": 1, "structure": "One S lies 0.55 Å inwards and 0.20 Å sideways from a site of Ge, with 2 S at 2.06 Å. From it, that site's other neighbours are 1 S at 3.34 Å. Of the host's atoms, these have drawn together: Ge–S from 3.54 to 2.55 Å. The sheet bends by 0.2 Å across the cell."}, {"higher_by_eV": {"HSE06": 0.15}, "net_spin_μB": 1, "structure": "One S lies 0.56 Å outwards and 1.34 Å sideways from a site of S, with 3 Ge at 2.25, 2.50 and 2.59 Å. One S lies 0.33 Å inwards and 0.73 Å sideways from a site of Ge, with 1 S at 2.03 Å and 1 Ge at 2.55 Å. From it, that site's other neighbours are 1 S at 2.79 Å. Those two sites are 2.41 Å apart. Of the host's atoms, these have drawn apart: Ge–S from 2.41 to 3.08 Å. The sheet bends by 0.3 Å across the cell."}]}, {"charge": 0, "method": "HSE06", "net_spin_μB": 0, "structure": "One S lies 0.43 Å inwards and 0.37 Å sideways from a site of Ge, with 2 S at 2.06 Å. From it, that site's other neighbours are 1 S at 3.34 Å. The sheet bends by 0.2 Å across the cell.", "Bader_charges_e": ["S +0.02"], "one_electron_levels_in_the_gap_eV": {"HSE06": ["2.33: empty, 52% on Ge, 48% on S"], "r²SCAN+rVV10 with spin–orbit coupling": ["1.78 (×2): empty"]}, "nearest_atoms": ["S 0.00 0.00 0.92", "S 1.42 -1.49 0.88", "S -0.12 0.76 -0.99", "S -2.35 -2.33 1.39", "Ge 3.27 0.07 1.22", "S 1.54 3.08 0.97", "S -2.01 2.94 1.13", "Ge -3.85 -0.55 1.63", "Ge -2.16 2.16 -1.10", "Ge 1.29 -2.55 -1.39", "Ge 1.59 2.50 -1.32"], "next_states_found": [{"higher_by_eV": {"HSE06": 0.16}, "net_spin_μB": 0, "structure": "One S lies 0.22 Å outwards and 0.49 Å sideways from a site of Ge, with 2 S at 2.08 Å. From it, that site's other neighbours are 1 S at 3.46 Å. The sheet bends by 0.3 Å across the cell."}]}, {"charge": -1, "method": "HSE06", "net_spin_μB": 1, "structure": "One S lies 1.37 Å inwards and 0.25 Å sideways from a site of Ge, with 1 S at 2.05 Å. From it, that site's other neighbours are 2 S at 2.92 Å. The sheet bends by 0.2 Å across the cell.", "largest_moments_μB": ["S 0.37", "S 0.15", "S 0.15", "Ge 0.05"], "Bader_charges_e": ["S -0.18"], "one_electron_levels_in_the_gap_eV": {"HSE06": ["0.10: up, filled, 72% on S, 28% on Ge", "0.07: down, filled, 62% on S, 38% on Ge", "1.07: down, empty, 77% on S, 23% on Ge"], "r²SCAN+rVV10 with spin–orbit coupling": ["0.03: filled", "0.07: filled", "0.17: filled", "0.64: empty"]}, "charge_correction_eV": 0.67, "nearest_atoms": ["S 0.00 -0.13 -0.14", "S 0.00 1.19 -1.71", "S -1.97 -1.82 1.19", "S 1.98 -1.82 1.20", "Ge -1.77 -2.14 -1.11", "Ge 1.77 -2.14 -1.11", "S 1.75 3.15 0.84", "S -1.75 3.15 0.84", "Ge 3.53 -0.08 1.31", "Ge -3.53 -0.08 1.30", "Ge 1.98 2.61 -1.46", "Ge -1.98 2.61 -1.46", "S 3.48 0.81 -1.02", "S -3.48 0.81 -1.03"], "next_states_found": [{"higher_by_eV": {"HSE06": 0.03}, "net_spin_μB": 1, "structure": "One S lies 0.18 Å outwards and 0.90 Å sideways from a site of Ge, with 1 S at 2.06 Å and 1 Ge at 2.46 Å. From it, that site's other neighbours are 2 S at 2.77 and 3.42 Å. The sheet bends by 0.2 Å across the cell."}]}, {"charge": -2, "method": "HSE06", "net_spin_μB": 0, "structure": "One S lies 1.42 Å inwards and 0.23 Å sideways from a site of Ge, with 1 S at 2.05 Å and 1 Ge at 2.52 Å. From it, that site's other neighbours are 2 S at 3.13 and 3.19 Å. Of the host's atoms, these have drawn apart: Ge–S from 2.41 to 2.97 Å. The sheet bends by 0.3 Å across the cell.", "Bader_charges_e": ["S -0.39"], "one_electron_levels_in_the_gap_eV": {"HSE06": ["0.13: filled, 60% on S, 40% on Ge", "0.27: filled, 70% on S, 30% on Ge"], "r²SCAN+rVV10 with spin–orbit coupling": ["0.17 (×2): filled", "0.34 (×2): filled"]}, "charge_correction_eV": 2.51, "nearest_atoms": ["S 0.02 -0.12 -0.14", "S -0.01 1.16 -1.75", "Ge 1.56 -1.93 -0.97", "Ge -1.84 -2.06 -0.90", "S -2.10 -1.93 1.41", "S 2.04 -2.01 1.31", "Ge 3.49 -0.16 1.33", "S -1.76 3.15 0.78", "S 1.72 3.15 0.75", "Ge -3.58 -0.13 1.42", "Ge 1.97 2.57 -1.55", "Ge -2.02 2.55 -1.52", "S 3.45 0.77 -1.04", "S -0.09 -3.73 -0.89"], "next_states_found": [{"higher_by_eV": {"HSE06": 0.25}, "net_spin_μB": 0, "structure": "One S lies 0.58 Å outwards and 0.99 Å sideways from a site of Ge, with 1 S at 2.07 Å and 1 Ge at 2.31 Å. From it, that site's other neighbours are 2 S at 3.49 and 3.54 Å. Of the host's atoms, these have drawn apart: Ge–S from 2.41 to 3.09 Å. The sheet bends by 0.3 Å across the cell."}]}], "lowest_neutral_shapes_of_the_search": [{"method": "r²SCAN+rVV10, roughly, in the small cell", "above_the_lowest_eV": 0.0, "net_spin_μB": 0, "structure": "One S lies 0.62 Å inwards and 0.23 Å sideways from a site of Ge, with 2 S at 2.08 Å. From it, that site's other neighbours are 1 S at 3.22 Å. The sheet bends by 0.2 Å across the cell."}, {"method": "r²SCAN+rVV10, roughly, in the small cell", "above_the_lowest_eV": 0.16, "net_spin_μB": 0, "structure": "One S lies 0.29 Å outwards and 0.53 Å sideways from a site of Ge, with 2 S at 2.09 Å. From it, that site's other neighbours are 1 S at 3.42 Å. The sheet bends by 0.2 Å across the cell."}, {"method": "r²SCAN+rVV10, roughly, in the small cell", "above_the_lowest_eV": 0.51, "net_spin_μB": 0, "structure": "One S lies 0.93 Å inwards and 0.64 Å sideways from a site of Ge, with 2 S at 2.05 and 2.12 Å and 1 Ge at 2.51 Å. From it, that site's other neighbours are 1 S at 3.31 Å. Of the host's atoms, these have drawn apart: Ge–S from 2.41 to 3.02 Å. The sheet bends by 0.2 Å across the cell."}], "the_same_neutral_atoms_as_another_defect": {"lower_by_eV": {"HSE06": 0.73, "r²SCAN+rVV10": 0.74}, "method": "HSE06", "net_spin_μB": 0, "structure": "One S lies 0.90 Å beyond the sheet's outer plane of atoms, bridging two atoms, with 1 S at 2.07 Å and 1 Ge at 2.28 Å. A site of Ge is empty, and around it S–S is 3.42, 3.67 and 3.70 Å, against 3.54 Å in the perfect sheet. The sheet bends by 0.3 Å across the cell."}, "run_times": ["r²SCAN+rVV10 single point in our DFT code (48 atoms): 17 s on 4 vCPUs (AMD EPYC).", "r²SCAN+rVV10 rough relaxations of the search, up to eight in turn, in our DFT code, 16 runs (48 atoms): 59 to 1,640 s each on 4 vCPUs (AMD EPYC, Intel Xeon).", "relaxations with a learned potential, and not DFT (48 atoms): 3 s on one shared H100.", "relaxations with the learned potential PET-MAD, and not DFT (48 atoms): 108 s on 16 vCPUs (AMD EPYC).", "r²SCAN+rVV10 single point in our DFT code, 7 runs (100 atoms): 26 to 129 s each on 16 vCPUs (AMD EPYC, Intel Xeon).", "r²SCAN+rVV10 relaxation in our DFT code, 17 runs (100 atoms): 95 to 354 s each on 16 vCPUs (AMD EPYC, Intel Xeon).", "HSE06 single point in our DFT code (100 atoms): 12 s on one H200.", "HSE06 relaxation in our DFT code, 23 runs (100 atoms): 13 to 28 s each on one H200.", "r²SCAN+rVV10 search for a lower electronic state in our DFT code, 9 runs (100 atoms): 83 to 245 s each on 16 vCPUs (AMD EPYC, Intel Xeon).", "HSE06 search for a lower electronic state in our DFT code, 6 runs (100 atoms): 22 to 29 s each on one H200.", "screened hybrid single point in our DFT code (100 atoms): 23 s on one H200.", "screened hybrid single point with a search for a lower electronic state in our DFT code, 5 runs (100 atoms): 28 to 66 s each on one H200.", "rev-vdW-DF2 single point in our DFT code (100 atoms): 49 s on 16 vCPUs (Intel Xeon).", "rev-vdW-DF2 relaxation with a search for a lower electronic state in our DFT code, 5 runs (100 atoms): 88 to 230 s each on 16 vCPUs (AMD EPYC, Intel Xeon).", "r²SCAN+rVV10 spin–orbit single point in our DFT code (100 atoms): 9 s on one H200.", "r²SCAN+rVV10 spin–orbit single point with a search for a lower electronic state in our DFT code, 5 runs (100 atoms): 10 to 21 s each on one H200.", "HSE06 search for a lower electronic state in our DFT code, 2 runs (100 atoms): 568 to 855 s each on 16 vCPUs (AMD EPYC)."]}